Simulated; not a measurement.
{"formula": "Cu2InGeTe4", "space_group": "I-42m", "property": "Bader charges", "method": {"name": "r²SCAN+rVV10, with Bader's analysis of the density", "program": "our DFT code", "known_error": "In our tests on over 100 crystals, our DFT code's and VASP's mean charges of an element differed by 0.01 e in the median, and by about 0.3 e at most, in perchlorates, where our DFT code's match a calculation with all the electrons."}, "notes": ["A Bader charge is not an oxidation state: in a salt it's usually smaller, and in an alloy it also counts how the atoms share the space.", "Our own script averages the atoms' charges, and gives any maximum of the density on a bond between two like atoms of a non-metal or metalloid to those atoms.", "Electrons between the atoms, as in an electride, count as an atom's unless the density has a maximum there.", "The values leave out spin–orbit coupling."], "values": {"mean_charges_e": {"Cu": 0.21, "In": 0.77, "Ge": 0.41, "Te": -0.4}, "mean_basin_volumes_Å3": {"Cu": 17.1, "In": 24.8, "Ge": 23.7, "Te": 38.0}}, "structure": {"cell": {"a": 6.18, "c": 12.287}, "sites": [["Cu", "4d", 0, 0.5, 0.25], ["In", "2a", 0, 0, 0], ["Ge", "2b", 0, 0, 0.5], ["Te", "8i", 0.2463, 0.2463, 0.3592]], "relaxed_in": "r²SCAN+rVV10", "starting_structure": "a calculated one from the Alexandria database"}, "ground_state": {"method": "r²SCAN+rVV10", "program": "our DFT code", "energy_above_hull_meV_per_atom": 75, "magnetic_order": "none"}, "run_times": {"this_property": ["Our DFT code, r²SCAN+rVV10 single point with Bader charges (8 atoms, 392 k-points): 50 s on 4 vCPUs (AMD EPYC)."]}}